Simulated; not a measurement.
{"formula": "Fr2NpO4", "space_group": "I4/mmm", "property": "relaxed structure and formation energy", "method": {"name": "r²SCAN", "program": "dft", "known_error": "On compounds of Pa to Cm in our tests, with or without rVV10, it missed over 50 measured formation enthalpies by 0.07 to 0.08 eV per atom and 147 volumes by 2.2% on average."}, "notes": ["DFT took every step of the relaxation. No distortion of lower symmetry was looked for, except any that an order of spins or orbitals brings, so the crystal may be unstable against one.", "The values with spin–orbit coupling rest on a further run, with no atom moved and the spins started along c. All the others leave it out. With Pa to Cm we haven't tested the coupling's effect on the formation energy against measurement, and it can differ much between functionals and between programs.", "The hull is built from a list of measured and predicted phases of these elements, in the same method. Most of those were relaxed by a learned potential and then loosely by DFT, which in a few left the potential's cell as it was.", "A label such as O1 counts that element's sites, in the structure's order.", "The formation energy is relative to bcc Fr (a calculated form, as the solid has never been made), α-Np and O₂ molecules.", "Our list of phases has no other structure of this formula, so none was compared.", "Nearly all the compounds of Fr from which the hull is built are copies of like elements' compounds, so a missing competing phase is likelier than usual.", "A partly filled 5f shell has several states in r²SCAN, and a calculation can end in one that is up to 0.1 eV per atom above the lowest, with another gap and another ranking of the magnetic orders.", "The moments on neptunium are the spins alone, without the orbital moment, which opposes the spin and is usually as large or larger. The real moments on neptunium, and their order, may be quite different, or they may vanish.", "Francium and neptunium have no stable isotopes, so this crystal is radioactive.", "Its gap is called direct or indirect in the zone of the magnetic cell, which is twice as large as the crystal's primitive cell and folds its bands. r²SCAN puts the filled 5f levels of neptunium too high and the empty ones too low, so the real gap may be much wider than r²SCAN's, as it was by 1.5 to 2 eV in our tests of three dioxides.", "With spin–orbit coupling a gap in r²SCAN is usually too narrow, so it needn't be nearer the real one than the gap without.", "r²SCAN can choose the wrong magnetic order, or give one to a crystal that really has none."], "values": {"formation_energy_eV_per_atom": -2.641, "energy_above_hull_meV_per_atom": 0, "band_gap_eV": 1.66, "gap_is_direct": true, "least_direct_gap_eV": 1.66, "density_g_per_cm3": 8.26, "volume_Å3_per_atom": 21.45, "magnetic_order": "antiferromagnetic", "kind_of_order_is_decided_in_this_method": true, "net_moment_μB_per_formula_unit": 0.0, "formation_energy_with_spin_orbit_eV_per_atom": -2.675, "band_gap_with_spin_orbit_eV": 1.13, "dimensions_of_bonding": 3, "is_polar": false, "nearest_neighbours_Å": {"Np–O": 1.89, "Fr–O": 3.15}, "neighbours": {"Fr": "9 O (4 at 3.15, 4 at 3.26 and 1 at 3.48 Å)", "Np": "6 O (2 at 1.89 and 4 at 2.20 Å, the nearest two 180° apart) [NpO₆ octahedron, uneven bonds]", "O1": "2 Np at 2.20 Å (180° apart) and 4 Fr at 3.26 Å", "O2": "1 Np at 1.89 Å and 5 Fr (4 at 3.15 and 1 at 3.48 Å)"}, "shortest_distances_of_other_pairs_Å": {"Fr–Np": 3.93}, "lowest_mixture_of_other_formulas": [{"formula": "Fr2Np2O7", "space_group": "C2/m", "share_of_atoms": 0.524, "formation_energy_eV_per_atom": -2.809, "structure_is_by_analogy": true}, {"formula": "Fr4NpO5", "space_group": "I4", "share_of_atoms": 0.476, "formation_energy_eV_per_atom": -2.19, "structure_is_by_analogy": true}], "energy_above_that_mixture_meV_per_atom": -127}, "structure": {"cell": {"a": 4.394, "c": 15.556}, "sites": [["Fr", "4e", 0, 0, 0.3456], ["Np", "2a", 0, 0, 0], ["O", "4c", 0, 0.5, 0], ["O", "4e", 0, 0, 0.1217]], "relaxed_in": "r²SCAN", "before_relaxation": {"source": "a guess, made by putting other elements into another crystal's structure, with its cell estimated from like compounds, by learned potentials and a fit to DFT's volumes", "space_group": "I4/mmm", "cell": {"a": 4.444, "c": 15.305}, "sites": [["Fr", "4e", 0, 0, 0.3442], ["Np", "2a", 0, 0, 0], ["O", "4c", 0, 0.5, 0], ["O", "4e", 0, 0, 0.1272]]}}, "notes_on_the_results": {"notes": ["Through its 6 O, Np shares corners with 4 Np (Np–O–Np 180°). That count leaves out Fr.", "The relaxed crystal is itself among the listed phases, one built by analogy with a form of Cs₂NpO₄."]}, "run_times": {"relaxation_and_ground_state": ["r²SCAN single point, 10 runs: from 2 s (7 atoms, 64 k-points, light settings) to 35 s (14 atoms, 32 k-points, spin-polarised, light settings) on 4 vCPUs, summing to 2.5 min.", "r²SCAN single point, 4 runs (14 atoms, spin-polarised): from 10 s (32 k-points, light settings) to 15 s (36 k-points, light settings) on 16 vCPUs, summing to 50 s.", "r²SCAN relaxation (7 atoms, 75 k-points, spin-polarised, 7 steps): 31 s on 4 vCPUs (AMD EPYC).", "r²SCAN single point with band energies, 2 runs (14 atoms, 144 k-points, spin-polarised): 31 s (bands at 63 k-points) and 35 s (bands at 35 k-points) on 16 vCPUs (Intel Xeon).", "r²SCAN single point with band energies (14 atoms, 24 k-points, bands at 10 k-points, spin-polarised): 17 s on 4 vCPUs (AMD EPYC).", "r²SCAN+SOC single point with band energies, 2 runs (14 atoms, 24 k-points): 74 s (bands at 10 k-points) and 8.5 min (with a search for the band edges over many further k-points) on 16 vCPUs (Intel Xeon).", "Together these used 3.3 vCPU-hours."]}}